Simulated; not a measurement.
{"formula": "Pd3PtAu12", "space_group": "P4/mmm", "property": "relaxed structure and formation energy", "method": {"name": "r²SCAN", "program": "dft", "known_error": "On alloys and other crystals with few anions or none in our tests, it missed measured formation enthalpies by 0.05 eV per atom and volumes by 1.5% on average. Its competing phases and elements may have used any of our builds. Put on one zero, their energies agreed within 0.13 meV per atom in nine of ten, but about one magnetic run in fifty ended in another state."}, "notes": ["A learned potential took the relaxation's first steps, and DFT finished it. No distortion of lower symmetry was looked for, except any that an order of spins or orbitals brings, so the crystal may be unstable against one.", "The values with spin–orbit coupling rest on a further run, with no atom moved. All the others leave it out.", "The hull is built from a list of measured and predicted phases of these elements, in the same method. Most of those were relaxed by a learned potential and then loosely by DFT, which in a few left the potential's cell as it was.", "In our tests the cohesive energies of 22 transition metals missed by 0.4 eV per atom on average, and a compound carries its elements' errors in proportion.", "The states at the Fermi level are averaged over about 0.1 eV.", "A label such as Pd1 counts that element's sites, in the structure's order.", "The formation energy is relative to fcc Pd (ferromagnetic in r²SCAN, unlike the real metal; the moments lower that metal by about 10 meV per Pd atom), fcc Pt and fcc Au.", "Our list of phases has no other structure of this formula, so none was compared."], "structure": {"cell": {"a": 4.064, "c": 16.312}, "sites": [["Pd", "1a", 0, 0, 0], ["Pd", "2g", 0, 0, 0.25], ["Pt", "1b", 0, 0, 0.5], ["Au", "1c", 0.5, 0.5, 0], ["Au", "1d", 0.5, 0.5, 0.5], ["Au", "2h", 0.5, 0.5, 0.2495], ["Au", "4i", 0, 0.5, 0.1249], ["Au", "4i", 0, 0.5, 0.3745]], "relaxed_in": "r²SCAN", "before_relaxation": {"source": "a calculated one from the Alexandria database", "space_group": "P4/mmm", "cell": {"a": 4.121, "c": 16.304}, "sites": [["Pd", "1a", 0, 0, 0], ["Pd", "2g", 0, 0, 0.25], ["Pt", "1b", 0, 0, 0.5], ["Au", "1c", 0.5, 0.5, 0], ["Au", "1d", 0.5, 0.5, 0.5], ["Au", "2h", 0.5, 0.5, 0.2497], ["Au", "4i", 0, 0.5, 0.125], ["Au", "4i", 0, 0.5, 0.3747]]}}, "values": {"formation_energy_eV_per_atom": -0.057, "energy_above_hull_meV_per_atom": 13, "cohesive_energy_eV_per_atom": 3.75, "band_gap_eV": 0.0, "states_at_fermi_level_per_eV_per_atom": 0.35, "unenhanced_sommerfeld_coefficient_mJ_per_K2_per_mol_of_atoms": 0.83, "density_g_per_cm3": 17.74, "volume_Å3_per_atom": 16.84, "magnetic_order": "none", "formation_energy_with_spin_orbit_eV_per_atom": -0.063, "band_gap_with_spin_orbit_eV": 0.0, "states_at_fermi_level_with_spin_orbit_per_eV_per_atom": 0.37, "dimensions_of_bonding": 3, "is_polar": false, "nearest_neighbours_Å": {"Pd–Au": 2.87, "Pt–Au": 2.87}, "neighbours": {"Pd1 and Pd2": "12 Au at 2.87 to 2.88 Å [cuboctahedron]", "Pt": "12 Au (4 at 2.87 and 8 at 2.88 Å) [cuboctahedron]", "Au1, Au3 and Au4": "4 Pd at 2.87 to 2.88 Å and 8 Au at 2.87 to 2.88 Å [cuboctahedron]", "Au2": "4 Pt at 2.87 Å and 8 Au at 2.88 Å [cuboctahedron]", "Au5": "2 Pd at 2.87 Å, 8 Au (4 at 2.87 and 4 at 2.88 Å) and 2 Pt at 2.88 Å [cuboctahedron]"}, "lowest_mixture_of_other_formulas": [{"formula": "PdAu5", "space_group": "Cmmm", "share_of_atoms": 0.562, "formation_energy_eV_per_atom": -0.064, "structure_is_from": "Alexandria"}, {"formula": "PdAu3", "space_group": "I4/mmm", "share_of_atoms": 0.375, "formation_energy_eV_per_atom": -0.092, "structure_is_from": "the Materials Project"}, {"formula": "Pt", "share_of_atoms": 0.062}], "energy_above_that_mixture_meV_per_atom": 13}, "notes_on_the_results": {"notes": ["The relaxed crystal is itself among the listed phases, one from Alexandria.", "No lower state came from starting with parallel spins."]}, "run_times": {"relaxation_and_ground_state": ["The learned potential PET-MAD, first guess at the structure, which DFT may not use (16 atoms): 13 s on 4 vCPUs (AMD EPYC).", "r²SCAN single point, 4 runs (16 atoms): from 19 s (32 k-points, spin-polarised) to 63 s (144 k-points, spin-polarised, light settings) on 4 vCPUs (Intel Xeon), summing to 2.4 min.", "r²SCAN single point (16 atoms, 768 k-points): 20 s on 16 vCPUs (Intel Xeon).", "r²SCAN relaxation, 2 runs (16 atoms): 13 s (243 k-points, 8 steps) and 27 s (768 k-points, 7 steps) on 16 vCPUs (AMD EPYC).", "r²SCAN single point with band energies (16 atoms, 196 k-points, bands at 103 k-points): 27 s on 16 vCPUs (Intel Xeon).", "r²SCAN single point with density of states (16 atoms, 98 k-points, 784-point k-mesh for the density of states): 13 s on 16 vCPUs (AMD EPYC).", "r²SCAN+SOC single point with density of states (16 atoms, 98 k-points, 784-point k-mesh for the density of states): 37 s on 16 vCPUs (AMD EPYC).", "Together these used 47 vCPU-minutes."]}}